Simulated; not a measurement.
{"series": "on bare monoclinic WO₃(001): TiL₄ dissociates at its bond to L", "what_changes": "the ligand L", "about": "These values are gathered from the members' own records, and the series may have further members that aren't given here. A pair of members is compared in the methods that have both. The methods disagree on it if two put it in opposite orders, each by more than any stated margin, and it's otherwise too close to tell if one is within that margin. Signs are counted likewise. A percentage is null where the mean size is within the margin. Agreement between methods doesn't show that they're right.", "quantities": [{"quantity": "the adsorption energy, in eV", "methods_and_checks": ["Plane-wave PAW DFT on slabs in the DFT code, with no zero-point terms. A learned potential proposed the structures, r²SCAN+rVV10 converged them, and any other method is a single point on those. This sort of step missed our check against measurements. Against 2 measured activation energies of water's and methanol's sticking on Si(001), with zero-point terms added, r²SCAN+rVV10 was off by 0.45 eV on average (123% of their mean size), and too low in each. On the same structures the error was 0.27 eV (74%) in HSE06-D3(BJ), 0.33 eV (92%) in rev-vdW-DF2, 0.15 eV (40%) in RPBE. An apparent activation energy of sticking is only a rough measure of the saddle's energy from the gas. No precursor was checked. RPBE has no dispersion term, so can put a state that dispersion binds, as it does a large adsorbed molecule, far too high. The methods' agreement is therefore also counted without it."], "members": [{"member": "Cl", "note": "Its own record lists a doubt.", "r²SCAN+rVV10": -1.13, "HSE06-D3(BJ)": -1.08, "rev-vdW-DF2": -0.83, "RPBE": 0.59, "ωB97M-V": -1.05}, {"member": "NMe₂", "note": "Its own record lists a doubt. In its adsorbed state the surface is already a radical, so the gas has begun to react. The program warned of one of its states in HSE06-D3(BJ).", "r²SCAN+rVV10": -1.8, "HSE06-D3(BJ)": -1.64, "rev-vdW-DF2": -1.51, "RPBE": 0.32}], "agreement": {"margin": 0.03, "all methods but RPBE": {"on_each_member's_sign": {"agree": 2, "disagree": 0}, "on_each_pair's_order": {"agree": 1, "disagree": 0}}, "all methods": {"on_each_member's_sign": {"agree": 0, "disagree": 2}, "on_each_pair's_order": {"agree": 1, "disagree": 0}}, "HSE06-D3(BJ) against r²SCAN+rVV10": {"on_each_member's_sign": {"agree": 2, "disagree": 0}, "on_each_pair's_order": {"agree": 1, "disagree": 0}, "mean_difference": 0.105, "mean_absolute_difference_as_percent_of_the_mean_size": 7.2, "mean_absolute_difference_in_changes_between_members_as_percent_of_their_mean_size": 16.4}, "rev-vdW-DF2 against r²SCAN+rVV10": {"on_each_member's_sign": {"agree": 2, "disagree": 0}, "on_each_pair's_order": {"agree": 1, "disagree": 0}, "mean_difference": 0.295, "mean_absolute_difference_as_percent_of_the_mean_size": 20.1, "mean_absolute_difference_in_changes_between_members_as_percent_of_their_mean_size": 1.5}, "RPBE against r²SCAN+rVV10": {"on_each_member's_sign": {"agree": 0, "disagree": 2}, "on_each_pair's_order": {"agree": 1, "disagree": 0}, "mean_difference": 1.92, "mean_absolute_difference_as_percent_of_the_mean_size": 131.1, "mean_absolute_difference_in_changes_between_members_as_percent_of_their_mean_size": 59.7}}}, {"quantity": "the reaction energy, in eV", "methods_and_checks": ["Plane-wave PAW DFT on slabs in the DFT code, with no zero-point terms. A learned potential proposed the structures, r²SCAN+rVV10 converged them, and any other method is a single point on those. This sort of step missed our check against measurements. Against 2 measured activation energies of water's and methanol's sticking on Si(001), with zero-point terms added, r²SCAN+rVV10 was off by 0.45 eV on average (123% of their mean size), and too low in each. On the same structures the error was 0.27 eV (74%) in HSE06-D3(BJ), 0.33 eV (92%) in rev-vdW-DF2, 0.15 eV (40%) in RPBE. An apparent activation energy of sticking is only a rough measure of the saddle's energy from the gas. No precursor was checked. RPBE has no dispersion term, so can put a state that dispersion binds, as it does a large adsorbed molecule, far too high. The methods' agreement is therefore also counted without it."], "members": [{"member": "Cl", "note": "Its own record lists a doubt. In HSE06-D3(BJ) and RPBE another of its products lies lower.", "r²SCAN+rVV10": -0.93, "HSE06-D3(BJ)": -0.56, "rev-vdW-DF2": -0.51, "RPBE": 1.47, "ωB97M-V": -0.91}, {"member": "NMe₂", "note": "Its own record lists a doubt. In RPBE another of its products lies lower.", "r²SCAN+rVV10": -2.68, "HSE06-D3(BJ)": -1.4, "rev-vdW-DF2": -1.85, "RPBE": 2.87}], "agreement": {"margin": 0.03, "all methods but RPBE": {"on_each_member's_sign": {"agree": 2, "disagree": 0}, "on_each_pair's_order": {"agree": 1, "disagree": 0}}, "all methods": {"on_each_member's_sign": {"agree": 0, "disagree": 2}, "on_each_pair's_order": {"agree": 0, "disagree": 1}}, "HSE06-D3(BJ) against r²SCAN+rVV10": {"on_each_member's_sign": {"agree": 2, "disagree": 0}, "on_each_pair's_order": {"agree": 1, "disagree": 0}, "mean_difference": 0.825, "mean_absolute_difference_as_percent_of_the_mean_size": 45.7, "mean_absolute_difference_in_changes_between_members_as_percent_of_their_mean_size": 52.0}, "rev-vdW-DF2 against r²SCAN+rVV10": {"on_each_member's_sign": {"agree": 2, "disagree": 0}, "on_each_pair's_order": {"agree": 1, "disagree": 0}, "mean_difference": 0.625, "mean_absolute_difference_as_percent_of_the_mean_size": 34.6, "mean_absolute_difference_in_changes_between_members_as_percent_of_their_mean_size": 23.4}, "RPBE against r²SCAN+rVV10": {"on_each_member's_sign": {"agree": 0, "disagree": 2}, "on_each_pair's_order": {"agree": 0, "disagree": 1}, "mean_difference": 3.98, "mean_absolute_difference_as_percent_of_the_mean_size": 220.2, "mean_absolute_difference_in_changes_between_members_as_percent_of_their_mean_size": 180.0}}}]}